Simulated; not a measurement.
{"formula": "C10H10F2N2O4", "space_group": "P2_1", "property": "effective masses", "method": {"name": "r²SCAN+rVV10 without spin–orbit coupling or phonons, as the bare bands' conductivity masses, averaged over each edge's carriers at 300 K", "program": "The DFT code and BoltzTraP2 26.3.1"}, "notes": ["A carrier's mass is the harmonic mean over directions.", "The distance to the next band is the least at one k-point, among the states within 0.1 eV of the edge.", "A density-of-states mass gives the effective density of states at 300 K, and can lie under the conductivity mass where a band isn't parabolic.", "Values are capped at 50 mₑ. A heavier mass is only rough, and the interpolation's noise can make it far too light.", "Coordinates of k are in the reciprocal axes of the conventional cell.", "The remaining notes are on the crystal's structure and ground state.", "In a crystal of molecules, the gap in r²SCAN+rVV10 was typically 35 to 45% narrower than by G₀W₀ in our tests."], "caution": "Some of these results are doubtful; see the notes after them.", "values": {"electron_mass_mₑ": 12, "electron_masses_by_direction_mₑ": {"along b": 4.0, "at 12° from c": "over 50", "at 12° from the normal to the bc plane": "over 50"}, "electron_density_of_states_mass_mₑ": 12, "effective_density_of_conduction_states_at_300_K_per_cm3": 9.8e+20, "conduction_bottom_at": "near k = (0.33, 0, −0.56)", "distance_to_the_next_conduction_band_eV": 0.12, "hole_mass_mₑ": 27, "hole_masses_by_direction_mₑ": {"along b": 12, "at 25° from a": "over 50", "along [101]": "over 50"}, "hole_density_of_states_mass_mₑ": 21, "effective_density_of_valence_states_at_300_K_per_cm3": 2.5e+21, "valence_top_at": "near k = (0.03, 0.39, 0.36)", "distance_to_the_next_valence_band_eV": 0.0}, "structure": {"cell": {"a": 6.42, "b": 6.953, "c": 11.21, "beta": 97.71}, "sites": [["C", "2a", 0.0132, 0, 0.3861], ["C", "2a", 0.1407, 0.3372, 0.312], ["C", "2a", 0.1429, 0.1226, 0.3169], ["C", "2a", 0.1647, 0.4471, 0.9616], ["C", "2a", 0.2416, 0.0098, 0.4283], ["C", "2a", 0.2553, 0.6064, 0.9063], ["C", "2a", 0.3307, 0.8712, 0.2436], ["C", "2a", 0.3846, 0.8634, 0.382], ["C", "2a", 0.3945, 0.2318, 0.8639], ["C", "2a", 0.4103, 0.5741, 0.8389], ["H", "2a", 0.0474, 0.3927, 0.379], ["H", "2a", 0.0684, 0.3841, 0.223], ["H", "2a", 0.1587, 0.1502, 0.9603], ["H", "2a", 0.1981, 0.7495, 0.9205], ["H", "2a", 0.2488, 0.7419, 0.2072], ["H", "2a", 0.293, 0.0858, 0.5114], ["H", "2a", 0.3639, 0.7178, 0.4142], ["H", "2a", 0.3969, 0.4636, 0.2671], ["H", "2a", 0.4858, 0.6888, 0.7958], ["H", "2a", 0.4531, 0.4073, 0.5903], ["O", "2a", 0.0284, 0.4578, 0.0296], ["O", "2a", 0.2018, 0.034, 0.214], ["O", "2a", 0.3507, 0.4065, 0.3384], ["O", "2a", 0.4479, 0.0674, 0.8407], ["N", "2a", 0.2394, 0.2676, 0.9335], ["N", "2a", 0.4864, 0.3936, 0.822], ["F", "2a", 0.0735, 0.3351, 0.6626], ["F", "2a", 0.1228, 0.5849, 0.5479]], "relaxed_in": "r²SCAN+rVV10", "starting_structure": "a measured one from the Crystallography Open Database"}, "ground_state": {"method": "r²SCAN+rVV10", "program": "dft", "energy_above_hull_meV_per_atom": 303, "magnetic_order": "none"}, "notes_on_the_results": {"notes": ["Electrons, whose edge lies at a point near k = (0.33, 0, −0.56): 3.96 mₑ along b, 240 at 12° from c and 340 at 12° from the normal to the bc plane, with a harmonic mean of 11.5. Their density-of-states mass, with all bands and valleys, is 11.5 mₑ. At the edge's own wavevector, the next band lies 0.30 eV higher. Among the states within 0.1 eV of the edge, that vertical distance falls to about 0.12 eV.", "Holes, whose edge lies at a point near k = (0.03, 0.39, 0.36): 12.5 mₑ along b, 52 at 25° from a and 96 along [101], with a harmonic mean of 27.4. Their density-of-states mass, with all bands and valleys, is 21.3 mₑ. At the edge's own wavevector, the next band lies 0.03 eV lower. Among the states within 0.1 eV of the edge, that vertical distance falls to zero.", "HSE06 puts the valence top at zone-boundary point k = (0.5, 0.5, −0.5), so the holes' masses may differ from these.", "The remaining notes are on the crystal's structure and ground state.", "Its volume ends 8% smaller than in the measured structure from which it began. The calculation leaves out thermal and zero-point expansion."], "on_the_method": {"known_error": "We have no test on crystals of molecules or on bands as narrow as its electrons' and holes', whose masses depend strongly on the functional, and whose real carriers often hop as small polarons."}}, "run_times": {"this_property": ["r²SCAN+rVV10 single point with band energies, 6 runs (56 atoms, 24 k-points): from 17 s (bands at 2 k-points) to 80 s (bands at 320 k-points) on 16 vCPUs, summing to 5.1 min.", "BoltzTraP2, band interpolation and Boltzmann transport (56 atoms, 7 bands, 412 irreducible k-points): 6 s on 4 vCPUs (AMD EPYC).", "Together these used 82 vCPU-minutes."]}}